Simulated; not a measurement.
{"formula": "CdGaON", "space_group": "Pca2_1", "property": "point defect", "of": {"defect": "Ga on Cd's site"}, "method": {"name": "HSE06 supercell at one k-point, with the atoms held where r²SCAN left them after a search in PBEsol, and corrected for its size", "program": "VASP 6.6.1, with our DFT code for the band gap and the permittivities, and pydefect 0.10.1 for the correction"}, "notes": ["Charges from +1 to −1 were calculated, in a supercell of 64 atoms whose images lie 10.5 Å apart. There, at one mean-value k-point, away from Γ, VASP relaxed ten defect structures with PBEsol, and then, with r²SCAN, the best at each charge that the defect held. A relaxation stops, often at its first step in the second functional, once it is predicted to gain under 4 meV more in the first or 8 meV in the second, and that gain is counted. One that runs out of steps may have up to 50 meV left. The size correction (after Kumagai and Oba) uses a static permittivity of 10.1 to 12.8 by axis.", "Only the nearest neighbours are listed, so longer bonds may be left out.", "A shallow level's depth isn't the hybrid's own, since the model takes its mass and permittivity from the study in r²SCAN.", "The remaining notes are on the crystal's structure and ground state.", "The gap of an oxide of Zn, Cd, In or tetravalent Sn in r²SCAN is often half the real one."], "caution": "Some of these results are doubtful; see the notes after them.", "values": {"host_band_gap_eV": 1.65, "stable_charges": [1, 0], "transition_levels": [{"charges": "+1/0", "above_valence_band_eV": 1.63, "below_conduction_band_eV": 0.02, "kind": "shallow donor"}]}, "structure": {"cell": {"a": 5.803, "b": 6.92, "c": 5.347}, "sites": [["Cd", "4a", 0.0711, 0.1448, 0], ["Ga", "4a", 0.0909, 0.6051, 0.0097], ["O", "4a", 0.0479, 0.1516, 0.4268], ["N", "4a", 0.1042, 0.5937, 0.3694]], "relaxed_in": "r²SCAN", "starting_structure": "a calculated one from the Open Quantum Materials Database"}, "ground_state": {"method": "r²SCAN", "program": "our DFT code", "energy_above_hull_meV_per_atom": 51, "magnetic_order": "none"}, "notes_on_the_results": {"notes": ["VASP then ran HSE06 on two of the defect's structures and on the perfect cell, with the atoms held. Those are the states that were stable in r²SCAN or might become so, and the hybrid hasn't tested any other charge. The valence-band top is the perfect cell's highest level, moved by r²SCAN's step from its k-point to the true top, and the gap of 1.7 eV is HSE06's by our DFT code.", "As the Fermi level rises through the gap, the defect's charge goes from +1 to 0. (+1/0) is shallow: no deeper state of its electron was found, and a hydrogen-like model with a calculated band mass of 0.16 free-electron masses binds it by roughly 0.017 eV. No negative state was found to be stable in the gap.", "Counting from the valence-band top, the study from r²SCAN's energies, in the same gap, has (+1/0) shallow, about 0.017 eV from the conduction-band bottom by a hydrogen-like model.", "At a charge of +1, it has 3 O at 1.93 Å and 1 N at 1.96 Å, where Cd had 1 N at 2.19 Å and 3 O at 2.20 to 2.29 Å.", "In HSE06 some of the charge is in a band at a charge of 0, so that state is left out.", "At a charge of −1 the extra electrons spread widely from each of the search's usual starting structures that settled in PBEsol, whose conduction band lies too low. So four distorted starting structures were relaxed again at a k-point where that band lies 0.99 eV higher. None gave a settled structure with those electrons localised in the gap. A DX centre isn't ruled out.", "These further numbers aren't settled. A state at a charge of 0 isn't counted, since some of the charge is in a band. If it is counted, then by HSE06's own states, at +1 and 0, (+1/0) lies 0.68 eV inside the conduction band. The energy of so spread an electron depends on the cell. At its one k-point, the perfect crystal's lowest empty level lies 1.02 eV above the conduction-band bottom, and the electron gains up to 0.15 eV by exchange with itself."], "on_the_method": {"known_error": "This sort of defect wasn't checked systematically, but donors' levels deeper than 0.1 eV were 0.3 eV from measured ones on average, and anion vacancies' 0.5 eV."}}, "run_times": {"this_property": ["Our DFT code, r²SCAN single point (16 atoms, 48 k-points): 13 s on 4 vCPUs (Intel Xeon 6975P-C).", "Our DFT code, HSE06 single point (16 atoms, 90 k-points): 99 s on 16 vCPUs (AMD EPYC).", "Our DFT code, r²SCAN single point with band energies (16 atoms, 108 k-points, bands at 4 k-points): 3 s on one H100 GPU.", "Our DFT code, r²SCAN DFPT Γ-point phonons, permittivity and Born charges with their ground state (16 atoms, 120 k-points, 1,188-point k-mesh for the density and further k-points of its own for the field's response): 8.2 min on 16 vCPUs (AMD EPYC).", "pydefect, finite-size charge corrections, 10 runs: 2 to 3 s each on 4 vCPUs, summing to 28 s.", "Its runs, timed or not, include those on the perfect crystal, and the semilocal search for the defect's structures."]}}